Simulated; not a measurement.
{"material": "amorphous Al₆₀La₃₄Ta₆ oxide", "nominal_atomic_percent": {"Al": 23.44, "La": 13.28, "O": 60.94, "Ta": 2.34}, "how_its_cells_were_made": "The learned potential PET-MAD-S 1.6 cooled 6 melts of about 98 atoms (starting temperature 3400 to 3900 K) at 74 to 85 K/ps, with its pressure corrected to DFT's, to 45% of their starting temperature, and then to 300 K in a few ps. VASP, in r²SCAN+rVV10 without spin, then relaxed each glass's atoms and volume at 0 K. Springs kept the hot anions from pairing. So fast a quench leaves more disorder than a real glass has, and the composition may really crystallise or unmix.", "cell": "Number 1 of 6. One cell's values scatter about the glass's.", "atoms_in_the_cell": {"Al": 23, "La": 13, "O": 59, "Ta": 2}, "structure": {"method": "A learned potential's quench, last relaxed in r²SCAN+rVV10 by our DFT code.", "cubic_cell_side_angstrom": 11.004, "positions_angstrom": {"Al": [[10.32, 2.34, 0.67], [2.27, 2.55, 6.8], [8.65, 7.81, 0.4], [7.32, 4.48, 9.72], [2.58, 10.45, 7.15], [1.27, 5.3, 5.14], [2.35, 4.82, 9.25], [1.02, 10.45, 4.75], [4.42, 3.28, 10.7], [6.31, 0.26, 4.06], [9.16, 2.56, 8.92], [9.28, 3.7, 3.62], [7.55, 10.1, 9.96], [1.9, 1.22, 2.2], [3.55, 6.3, 7.04], [10.19, 5.2, 9.96], [7.97, 2.44, 6.08], [4.39, 2.59, 2.88], [10.21, 10.36, 10.95], [5.7, 4.58, 7.8], [8.82, 5.08, 1.5], [4.89, 3.4, 5.68], [0.69, 7.78, 6.24]], "La": [[1.88, 1.32, 9.88], [5.55, 1.14, 8.32], [7.32, 2.04, 1.18], [4.87, 10.44, 1.17], [9.44, 10.99, 3.17], [6.05, 5.56, 2.65], [0.68, 8.06, 9.42], [1.61, 4.5, 1.79], [10.63, 7.33, 3.09], [5.43, 8.33, 8.57], [8.81, 6.02, 6.72], [3.61, 8.49, 4.66], [9.04, 10.09, 7.05]], "O": [[9.78, 9.06, 1.08], [7.47, 1.14, 5.04], [9.25, 10.08, 9.51], [4.01, 8.44, 10.68], [4.22, 1.68, 10.03], [2.66, 10.52, 5.38], [7.21, 8.53, 10.67], [8.67, 1.68, 7.5], [5.11, 3.13, 1.32], [2.89, 4.12, 10.78], [4.07, 10.32, 8.09], [1.68, 8.91, 7.36], [7.41, 5.03, 0.34], [1.55, 3.69, 5.65], [9.12, 4.41, 8.78], [10.56, 2.18, 9.84], [7.7, 2.68, 9.91], [6.89, 5.7, 8.36], [6.53, 0.28, 10.72], [3.94, 5.97, 1.57], [6.44, 3.29, 6.7], [4.95, 1.0, 3.25], [9.66, 2.33, 2.55], [1.73, 0.95, 7.47], [0.83, 10.19, 10.36], [8.98, 3.65, 5.33], [3.36, 6.19, 8.75], [1.34, 7.09, 0.82], [9.48, 0.74, 0.73], [10.03, 4.2, 0.44], [1.75, 5.92, 3.55], [7.18, 0.01, 2.53], [3.32, 8.82, 2.35], [10.45, 10.87, 5.4], [5.9, 9.78, 4.91], [0.92, 0.13, 3.14], [5.07, 3.75, 4.01], [10.3, 7.93, 7.37], [0.77, 5.54, 9.4], [0.9, 8.66, 4.67], [6.88, 10.18, 8.33], [0.98, 2.2, 1.06], [2.99, 0.47, 1.09], [7.51, 8.14, 6.65], [10.78, 6.3, 5.38], [5.49, 3.93, 9.42], [9.62, 6.83, 10.27], [2.32, 3.38, 8.33], [2.09, 6.55, 6.16], [4.48, 4.87, 6.6], [2.67, 2.65, 2.91], [7.84, 4.06, 2.65], [5.6, 7.63, 3.55], [7.48, 6.25, 4.76], [8.66, 8.81, 4.14], [3.98, 2.14, 6.39], [4.63, 7.57, 6.57], [8.52, 6.8, 1.85], [10.22, 5.01, 2.85]], "Ta": [[3.13, 7.54, 1.05], [7.06, 8.12, 4.79]]}}, "density": {"method": "The volume that VASP's r²SCAN+rVV10 gave after the learned potential's quench.", "known_error": "It was 4% from the measured density (root mean square) in 45 oxide glasses and dense films.", "g_per_cm3": 4.65}, "thermal_conductivity": {"method": "Calculated by the harmonic theory of Allen and Feldman, in r²SCAN+rVV10 without spin, by our plane-wave PAW DFT code. That relaxed the cell's atoms again at its volume, to 0.003 eV/Å, and found its force constants by perturbation theory, at 500 eV and Γ. They were interpolated to 4×4×4 wavevectors, with the long-ranged forces of the Born charges. A mode's diffusivity sums its couplings to the others by the heat flux, and we gave that sum's delta function a Gaussian's standard deviation of 1.2 meV, which is four spacings of the lower half of the modes. The modes have Bose–Einstein statistics, and the structure is frozen at every temperature. Anharmonicity, the long free paths of sound waves, any electrons' heat and a film's interfaces are left out.", "known_error": "It usually reads low, and it failed its check on films. For about 55 bulk oxide glasses at room temperature, it gave a median 0.8 of the measured value, and 0.65 to 1.1 for eight in ten. About a quarter of those were measured as diffusivities, which we multiplied by our own heat capacities. For 19 oxide and nitride films the median was 0.8 too, but that range was 0.5 to 1.6, and it predicted the changes between one laboratory's films no better than assuming none. In–Zn and In–Ga–Zn oxides read 0.45 to 0.75, and no oxide of Hf or Zr could be checked. Other temperatures are nearly unchecked, and the cold values can be much lower still, as Si₃N₄'s was at 100 K.", "cautions": ["Some of these results are doubtful; see the notes after them."], "at_300_k_w_per_m_k": 0.813, "along_x_y_and_z_at_300_k_w_per_m_k": [0.764, 0.821, 0.853], "by_temperature_w_per_m_k": {"100 K": 0.394, "150 K": 0.552, "200 K": 0.668, "250 K": 0.751, "300 K": 0.813, "400 K": 0.891, "500 K": 0.937, "600 K": 0.964}, "notes_on_the_results": {"cautions": ["In this cell, some interpolated modes away from Γ are imaginary, and are left out."]}}, "dielectric_response": {"method": "Perturbation theory in r²SCAN+rVV10 by our DFT code, on a shifted 2×2×2 mesh, with the ions' part from the harmonic modes at Γ. One soft mode can dominate that part in a cell.", "known_error": "These weren't themselves checked against measurements. In 356 oxide cells both constants were a median 2% above those of a method in VASP, whose static constant erred by about 25% against measured oxides. That one was 1.6 to 1.8 times too high for five of nine films with much La or Zr, and only 0.4 to 0.6 of the four highest measured constants, those of Nb₂O₅, SrTa₂O₆, LaLuO₃ and a bismuth borate.", "electronic_dielectric_constant": 3.3, "static_dielectric_constant": 15.2, "mean_born_charges_e": {"Al": 2.65, "La": 4.01, "O": -2.06, "Ta": 4.28}}, "run_times": ["r²SCAN+rVV10 relaxation, perturbation theory with a field and Allen–Feldman sums in our DFT code (97 atoms): 516 s on 16 vCPUs (AMD EPYC)."]}